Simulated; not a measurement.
{"formula": "Ca2CuP", "space_group": "P2_1/m", "property": "electric field gradients and quadrupole couplings", "method": {"name": "r²SCAN", "program": "dft", "known_error": "In our tests on 74 crystals, 83 quadrupole couplings of various elements lay typically 10% from the measured ones, and within 25% four times in five, though small ones can be far off."}, "notes": ["The gradients are for atoms at rest. Vzz is the tensor's principal value of largest size. A coupling is the size of eQVzz/h, for the isotope's tabulated quadrupole moment Q (Stone, IAEA, INDC(NDS)-0833, 2021). A site's number counts its element's sites in the structure's order."], "caution": "The crystal's structure or ground state is in some doubt; see the notes after the results.", "values": {"sites": {"Ca1": {"Vzz_1e21_V_per_m2": 0.49, "asymmetry": 0.57, "isotope": "43Ca", "quadrupole_coupling_size_MHz": 0.484, "highest_NQR_line_MHz": 0.1}, "Ca2": {"Vzz_1e21_V_per_m2": 0.54, "asymmetry": 0.54, "isotope": "43Ca", "quadrupole_coupling_size_MHz": 0.53, "highest_NQR_line_MHz": 0.11}, "Cu": {"Vzz_1e21_V_per_m2": 11.0, "asymmetry": 0.31, "Vzz_axis": "along c", "isotope": "63Cu", "quadrupole_coupling_size_MHz": 58.4, "highest_NQR_line_MHz": 29.7}, "P": {"Vzz_1e21_V_per_m2": -0.84, "asymmetry": 0.41}}}, "structure": {"cell": {"a": 5.857, "b": 4.078, "c": 7.903, "beta": 109.89}, "sites": [["Ca", "2e", 0.2106, 0.25, 0.4188], ["Ca", "2e", 0.2224, 0.25, 0.9382], ["Cu", "2e", 0.6178, 0.25, 0.7753], ["P", "2e", 0.6465, 0.25, 0.2892]], "relaxed_in": "r²SCAN", "starting_structure": "a calculated one from the Alexandria database"}, "ground_state": {"method": "r²SCAN", "program": "dft", "energy_above_hull_meV_per_atom": 106, "magnetic_order": "none"}, "notes_on_the_results": {"notes": ["By Löwdin's projections, Cu's d orbitals hold 9.76 electrons, and dxy + dx²−y² − (dxz + dyz)/2 − dz² is −0.02, with z along the axis of Vzz. These counts move charge from anions to cations, so they compare only between sites with like neighbours, and to about 0.03 electron. A positive imbalance makes Vzz more positive, but uneven p orbitals, which aren't counted, often outweigh it.", "The remaining notes are on the crystal's structure and ground state.", "In r²SCAN, a gap as narrow as this crystal's is often half the real one, or less."]}, "run_times": {"this_property": ["r²SCAN single point with electric field gradients (8 atoms, 240 k-points): 27 s on 4 vCPUs (Intel Xeon).", "r²SCAN single point (8 atoms, 240 k-points): 45 s on 4 vCPUs (Intel Xeon).", "Together these used 4.8 vCPU-minutes."]}}